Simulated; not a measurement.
{"formula": "Ag2CdSiS4", "space_group": "Pmn2_1", "property": "core-level shift in X-ray photoemission", "of": {"line": "S 2p", "reference": "2H-TaS₂, in space group 194"}, "method": {"name": "r²SCAN without spin–orbit coupling, with a core electron taken out of one atom in a supercell of 32 atoms, and the valence electrons relaxed (ΔSCF). Our own script subtracts the reference crystal's result", "program": "VASP 6.6.1, with our DFT code and pydefect 0.10.1 for a charged supercell's images", "known_error": "In our tests on 31 lines of mostly covalent crystals with a gap and no oxygen or halogen, it missed the measured shifts by 0.3 eV on average, usually too high, and by about 0.9 in diamond, AlN and ZnS, while in ionic oxides most shifts were about 1 eV too high."}, "notes": ["The hole leaves the supercell charged. The screening part includes a correction of +0.40 eV for its periodic images, with the electrons' permittivity of 5.6 to 6.0 that our DFT code gives in r²SCAN.", "Counted from the valence band's top, as the known error's measurements of such crystals are too, a shift tells as much of that top as of the atom's charge. Counted from the Fermi level, as most spectra are, the line would lie higher by up to that top's real distance from the conduction band. The top is r²SCAN's, whose error differs between kinds of state, so a small shift between two crystals with unlike tops may be the functional's.", "The sites of S are numbered as the structure lists them, and a value without a site is the mean over its atoms.", "A positive shift is a higher binding energy than the reference's. The initial-state part is from the level's depth in the ground state, and the screening part is positive where the hole is screened less well than in the reference. Satellites, vibrations and surfaces are left out.", "The level's depth is from the crystal's own cell, and the screening part from two runs of the supercell with the same settings, with the hole and without. There the hole's atom is a species of its own, and the others may have softer PAW files.", "The reference was calculated at its measured structure.", "The remaining notes are on the crystal's structure and ground state.", "r²SCAN puts Cu's and Ag's filled d levels too high, so such a compound's gap is typically 0.6 to 1.1 eV too narrow, and can close."], "structure": {"cell": {"a": 7.649, "b": 7.043, "c": 6.607}, "sites": [["Ag", "4b", 0.2397, 0.1732, 0], ["Cd", "2a", 0, 0.3631, 0.4813], ["Si", "2a", 0, 0.6766, 0.9833], ["S", "2a", 0, 0.3945, 0.8677], ["S", "2a", 0, 0.6814, 0.3056], ["S", "4b", 0.2263, 0.828, 0.8799]], "relaxed_in": "r²SCAN", "starting_structure": "a calculated one from the Materials Cloud three-dimensional crystals database, as copied in the data set Massive Atomic Diversity"}, "values": {"binding_energy_from_the_valence_band_top_eV": 161.6, "binding_energy_shift_eV": 0.79, "initial_state_part_eV": 0.1, "screening_part_eV": 0.69, "binding_energy_from_the_valence_band_top_by_site_eV": {"S1": 161.59, "S2": 161.48, "S3": 161.66}, "binding_energy_shift_by_site_eV": {"S1": 0.78, "S2": 0.67, "S3": 0.85}, "initial_state_part_by_site_eV": {"S1": 0.08, "S2": -0.04, "S3": 0.18}, "screening_part_by_site_eV": {"S1": 0.7, "S2": 0.71, "S3": 0.67}, "counted_from": "the valence band's top", "reference_counted_from": "the Fermi level"}, "ground_state": {"method": "r²SCAN", "program": "our DFT code", "energy_above_hull_meV_per_atom": 0, "magnetic_order": "none"}, "run_times": {"this_property": ["Our DFT code, r²SCAN DFPT permittivity and Born charges with their ground state (16 atoms, 54 k-points, 54-point k-mesh for the density and further k-points of its own for the field's response): 47 s on 16 vCPUs (AMD EPYC).", "pydefect, image-charge correction: 2 s on 4 vCPUs (AMD EPYC).", "Its runs, timed or not, include those on its reference."]}}